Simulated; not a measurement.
{"formula": "CaMnGe2O6", "space_group": "C2/c", "property": "magnetic ground state among collinear orders", "method": {"name": "r²SCAN+U (U = 1.7 eV on Mn)", "program": "dft", "known_error": "On oxides and halides with a U in our tests, it told rightly whether a magnet has a net moment or is an antiferromagnet in 158 of 184, missed measured ordered moments by 0.3 μB on average, and gave an order to 10 of 11 that really have none. Its competing phases and elements may have used any of our builds. Put on one zero, their energies agreed within 0.13 meV per atom in nine of ten, but about one magnetic run in fifty ended in another state."}, "notes": ["The moments are spins alone, and a site's is that within a sphere whose radius is about 0.4 of its atom's shortest bond.", "In our tests on oxides of divalent Mn or Ni, the gap in r²SCAN with a U was mostly too narrow, by up to 1.8 eV."], "caution": "Some of these results are doubtful; see the notes after them.", "values": {"magnetic_order": "antiferromagnetic", "kind_of_order_is_decided_in_this_method": true, "net_moment_μB_per_formula_unit": 0.0, "site_moments_μB": {"Mn": [4.21, -4.21]}, "list_of_orders": [{"order": "the ground state's order (spins opposed in all of the Mn–Mn pairs at 3.21 Å, none at 5.47 Å and all at 5.94 Å)", "energy_meV_per_magnetic_atom": -7.8}, {"order": "spins opposed in all of the Mn–Mn pairs at 3.21 Å, none at 5.47 Å and half at 5.94 Å", "energy_meV_per_magnetic_atom": -7.0}, {"order": "spins opposed in all of the Mn–Mn pairs at 3.21 Å, none at 5.47 Å and none at 5.94 Å", "energy_meV_per_magnetic_atom": -6.3}, {"order": "spins opposed in half of the Mn–Mn pairs at 3.21 Å, all at 5.47 Å and all at 5.94 Å", "energy_meV_per_magnetic_atom": -5.9}, {"order": "parallel spins", "energy_meV_per_magnetic_atom": 0}]}, "structure": {"cell": {"a": 10.294, "b": 9.107, "c": 5.465, "beta": 104.16}, "sites": [["Ca", "4e", 0, 0.1938, 0.25], ["Mn", "4e", 0, 0.5909, 0.25], ["Ge", "8f", 0.2139, 0.098, 0.7667], ["O", "8f", 0.1133, 0.4033, 0.1426], ["O", "8f", 0.1338, 0.2569, 0.6477], ["O", "8f", 0.1432, 0.0324, 0.0171]], "relaxed_in": "r²SCAN+U (U = 1.7 eV on Mn)", "starting_structure": "a calculated one from the Materials Project"}, "ground_state": {"method": "r²SCAN+U", "program": "dft", "energy_above_hull_meV_per_atom": 0}, "notes_on_the_results": {"notes": ["By their coarse meshes of k-points, the list's energies can be several meV off.", "The crystal's relaxation began in space group P2_1/c with 40 atoms in the primitive cell, and ended within 0.03 Å of the higher symmetry of space group C2/c.", "Spins are opposed in all of the Mn–Mn pairs at 3.19 Å. The spins form alternating (001) layers, 2.6 Å apart.", "This is the lowest state found from 12 collinear starts. The list's distances and energies, per Mn, are from rougher runs with fewer k-points, on the structure relaxed from parallel spins. With the two compared states relaxed and with the full k-points, this state lies 8.2 meV per Mn below parallel spins. The list leaves out further states, from −5.3 up."]}}